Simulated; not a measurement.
{"formula": "La9Ga4", "space_group": "I4/m", "property": "relaxed structure and formation energy", "method": {"name": "r²SCAN", "program": "dft", "known_error": "On alloys and other crystals with few anions or none in our tests, it missed measured formation enthalpies by 0.05 eV per atom and volumes by 1.5% on average. Its competing phases and elements may have used any of our builds. Put on one zero, their energies agreed within 0.13 meV per atom in nine of ten, but about one magnetic run in fifty ended in another state."}, "notes": ["A learned potential took the relaxation's first steps, and DFT finished it. No distortion of lower symmetry was looked for, except any that an order of spins or orbitals brings, so the crystal may be unstable against one.", "The hull is built from a list of measured and predicted phases of these elements, in the same method. Most of those were relaxed by a learned potential and then loosely by DFT, which in a few left the potential's cell as it was.", "The states at the Fermi level are averaged over about 0.1 eV.", "A label such as La1 counts that element's sites, in the structure's order.", "The formation energy is relative to double hcp La and α-Ga.", "Our list of phases has no other structure of this formula, so none was compared."], "structure": {"cell": {"a": 12.419, "c": 5.197}, "sites": [["La", "2a", 0, 0, 0], ["La", "8h", 0.1004, 0.3618, 0], ["La", "8h", 0.3103, 0.6115, 0], ["Ga", "8h", 0.1103, 0.7702, 0]], "relaxed_in": "r²SCAN", "before_relaxation": {"source": "a calculated one, made by putting other elements into a structure from the Materials Project or the Crystallography Open Database and relaxing it with the learned potential PET-OMat", "space_group": "I4/m", "cell": {"a": 12.361, "c": 5.269}, "sites": [["La", "2a", 0, 0, 0], ["La", "8h", 0.0985, 0.3671, 0], ["La", "8h", 0.3136, 0.6126, 0], ["Ga", "8h", 0.1121, 0.7683, 0]]}}, "values": {"formation_energy_eV_per_atom": -0.458, "energy_above_hull_meV_per_atom": 4, "cohesive_energy_eV_per_atom": 4.05, "band_gap_eV": 0.0, "states_at_fermi_level_per_eV_per_atom": 0.87, "unenhanced_sommerfeld_coefficient_mJ_per_K2_per_mol_of_atoms": 2.06, "density_g_per_cm3": 6.34, "volume_Å3_per_atom": 30.83, "magnetic_order": "none", "dimensions_of_bonding": 3, "is_polar": false, "nearest_neighbours_Å": {"La–Ga": 3.09}, "neighbours": {"La1": "4 Ga at 3.17 Å and 8 La at 3.77 Å [cuboctahedron]", "La2": "4 Ga (1 at 3.09, 2 at 3.36 and 1 at 3.51 Å) and 8 La at 3.37 to 4.05 Å", "La3": "5 Ga (2 at 3.14, 1 at 3.17 and 2 at 3.82 Å) and 8 La at 3.37 to 4.05 Å", "Ga": "10 La at 3.09 to 3.82 Å"}, "lowest_mixture_of_other_formulas": [{"formula": "La3Ga", "space_group": "P2_1/c", "share_of_atoms": 0.538, "formation_energy_eV_per_atom": -0.38, "structure_is_from": "our own calculations"}, {"formula": "La5Ga3", "space_group": "P4/ncc", "share_of_atoms": 0.462, "formation_energy_eV_per_atom": -0.557, "structure_is_from": "the Materials Project"}], "energy_above_that_mixture_meV_per_atom": 4}, "notes_on_the_results": {"notes": ["The relaxed crystal is itself among the listed phases, one built by analogy with a form of Pr₉Ga₄.", "No lower state came from starting with parallel or opposed spins. The first, coarse run had moments, which died in the relaxation."]}, "run_times": {"relaxation_and_ground_state": ["The learned potential PET-MAD, first guess at the structure, which DFT may not use (13 atoms): 12 s on 4 vCPUs (Intel Xeon).", "r²SCAN single point, 8 runs (13 atoms): from 12 s (81 k-points, light settings) to 49 s (81 k-points, spin-polarised, light settings) on 4 vCPUs (AMD EPYC), summing to 3.8 min.", "r²SCAN single point, 11 runs: from 11 s (13 atoms, 320 k-points) to 3.6 min (26 atoms, 48 k-points, spin-polarised, light settings) on 16 vCPUs (AMD EPYC), summing to 7.2 min.", "r²SCAN relaxation, 2 runs (13 atoms, 160 k-points, spin-polarised, 9 steps): 95 s to 2.0 min each on 16 vCPUs (AMD EPYC).", "r²SCAN single point with band energies (13 atoms, 160 k-points, bands at 101 k-points): 22 s on 16 vCPUs (AMD EPYC).", "Together these used 3.2 vCPU-hours."]}}